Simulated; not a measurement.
{"formula": "Bi2Ti4O11", "space_group": "C2/m", "property": "a calculation that gave no result", "of": {"calculation": "a search for hops corrected by DFT", "settings": {"ion": "O", "by": "vacancy", "directions": 1}}, "method": {"name": "a search for hops corrected by DFT, for the crystal as relaxed in r²SCAN", "program": "UPET 0.3.1, and the DFT code"}, "structure": {"cell": {"a": 14.723, "b": 3.777, "c": 10.164, "beta": 132.79}, "sites": [["Bi", "4i", 0.3898, 0, 0.1404], ["Ti", "4i", 0.1191, 0, 0.5331], ["Ti", "4i", 0.1618, 0, 0.2183], ["O", "2a", 0, 0, 0], ["O", "4i", 0.0633, 0, 0.6683], ["O", "4i", 0.1255, 0, 0.3551], ["O", "4i", 0.2094, 0, 0.0501], ["O", "4i", 0.2994, 0, 0.7601], ["O", "4i", 0.3547, 0, 0.4291]], "relaxed_in": "r²SCAN", "starting_structure": "a calculated one from the Materials Project"}, "ground_state": {"method": "r²SCAN", "program": "dft", "energy_above_hull_meV_per_atom": 0, "magnetic_order": "none"}, "notes_on_the_results": {"notes": ["No barrier is given for O by vacancies, since DFT didn't settle the vacancy in 10 steps from the learned potential's structure. The search ran in the learned potential PET-OMat, in a supercell of 51 atoms that repeats every 9.3 Å, with the crystal's lattice held. The vacancy is made by removing O²⁻, against a uniform background charge. As the potential relaxes it in this supercell, without DFT, the vacancy is lowest at O4. It is as low at O3, 0.48 eV higher at O2, 0.83 eV higher at O1 and 0.90 eV higher at O6. In r²SCAN, O3 is the lowest, and O4 is 0.42 eV higher and O2 is 0.50 eV higher. As DFT relaxed O4, an atom moved 0.9 Å, so its energy may be another form's. Energies are counted from the vacancy's lowest form, and the potential's values, in the same supercell, are in brackets. Those come from structures that the potential relaxed and DFT didn't. The vacancy's hop calculated in r²SCAN is one from O4 to O4, of 2.77 Å, with its saddle at 0.77 eV (1.01). DFT's steps broke off before they had settled the form that is 0.42 eV higher, so that energy is only the last step's, and is no result. The potential's own energies, on structures that it relaxed and DFT didn't, give 1.01 eV in this supercell. Taken as they stand, DFT's give a path along b at 0.77 eV. That figure comes from a run that broke down, so it is no result. Within one search, any second potential only recalculates the energies, with no atom moved, and its figures aren't given here.", "The remaining notes are on the crystal's structure and ground state.", "Without spin–orbit coupling, a wide gap in r²SCAN of an oxide of Bi is typically within about 10% of the measured edge of absorption."]}, "run_times": {"this_calculation": ["The learned potential PET-MAD, relaxations and nudged elastic bands for a vacancy's hops (50 atoms, at least 16 paths, minima and saddles relaxed again with 305 atoms): 45 min on 16 vCPUs (AMD EPYC).", "The learned potential PET-OMat, relaxations and nudged elastic bands for a vacancy's hops (50 atoms, at least 10 paths, minima and saddles relaxed again with 305 atoms): 18 min on 16 vCPUs (AMD EPYC).", "The learned potential PET-OMat, finite-difference Hessian to precondition DFT's steps, 4 runs (50 atoms): 26 to 28 s each on 4 vCPUs (Intel Xeon), summing to 1.8 min.", "r²SCAN single point, 20 runs (50 atoms, 1 k-point, charged cell): 15 to 27 s each on 4 vCPUs (AMD EPYC), summing to 6.2 min.", "Together these used 17 vCPU-hours."]}}